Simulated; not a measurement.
{"formula": "Sc6P2SeS3", "space_group": "C2/m", "property": "orbital make-up of the electronic states", "method": {"name": "r²SCAN, with Löwdin's projections of the states", "program": "our DFT code", "known_error": "In our tests on 61 crystals, our DFT code and VASP agreed within 0.05 eV on a centre and 1 point on a share nine times in ten, but another choice of orbitals often changes a share by 10 to 60% of itself, and typically moves a centre by 0.1 eV, or by 0.3 for an early metal's d and 0.7 for a metal's p."}, "notes": ["Our DFT code projects the states on free atoms' orbitals, made orthogonal by Löwdin's method, and our own script averages over energy, so counts and shares are approximate.", "A shell's centre is the mean energy of the middle 80% of its filled states, over all its element's atoms, and its marks are the means around their 10% and 90% points. Its count includes its share of the bonds, so a formally empty shell has one too.", "Energies are from the Fermi level, and states are counted down to −17 eV. A shell may have gaps between its marks, so its centre is a mean and needn't be a level. Weight in a distant band can pull a mark far out, and the centre too.", "Densities of states are of both spins, and are converged to about 5%, except beside narrow peaks and in dips. Those at the Fermi level are averaged over about 0.1 eV, so beside a steep edge they take in its tail.", "The rest of the states lies in shells that aren't named, such as most elements' outer s, or in no orbital, as between the atoms. Most metals' empty p shells aren't projected on, so their neighbours' counts and shares take in part of that weight.", "The d shell of Sc is wide enough to take in part of the neighbours' states, so its weight in the filled states and at the Fermi level can be too high.", "These states are calculated without spin–orbit coupling, which would split Se 4p."], "values": {"filled_shells": {"Sc 3d": {"electrons_per_atom": 1.9, "centre_eV": -3.53, "lower_mark_eV": null, "upper_mark_eV": -0.3}, "P 3p": {"electrons_per_atom": 4.1, "centre_eV": -3.68, "lower_mark_eV": -5.5, "upper_mark_eV": -2.8}, "Se 4p": {"electrons_per_atom": 4.8, "centre_eV": -4.98, "lower_mark_eV": -6.5, "upper_mark_eV": -3.6}, "S 3p": {"electrons_per_atom": 4.8, "centre_eV": -5.41, "lower_mark_eV": -6.6, "upper_mark_eV": -4.0}}, "states_at_the_fermi_level_per_eV_per_atom": 0.39, "mean_states_per_eV_per_atom_in_ranges_from_the_fermi_level": {"−1.5 to 0 eV": 0.22, "−0.3 to 0 eV": 0.33, "0 to 0.3 eV": 0.46, "0 to 1.5 eV": 0.85}, "shares_at_the_fermi_level_percent": {"Sc 3d": 87, "S 3p": 3, "P 3p": 2, "Se 4p": 1, "the rest": 7}, "states_at_the_fermi_level_per_eV_per_atom_of_its_element": {"Sc 3d": 0.67, "P 3p": 0.048, "Se 4p": 0.055, "S 3p": 0.05}}, "structure": {"cell": {"a": 16.311, "b": 3.737, "c": 7.499, "beta": 103.15}, "sites": [["Sc", "4i", 0.1696, 0, 0.5783], ["Sc", "4i", 0.1721, 0, 0.0991], ["Sc", "4i", 0.4951, 0, 0.7315], ["P", "4i", 0.3331, 0, 0.6655], ["Se", "2a", 0, 0, 0], ["S", "2c", 0, 0, 0.5], ["S", "4i", 0.3361, 0, 0.1643]], "relaxed_in": "r²SCAN", "starting_structure": "a calculated one from the Alexandria database"}, "ground_state": {"method": "r²SCAN", "program": "our DFT code", "energy_above_hull_meV_per_atom": 16, "magnetic_order": "none"}, "notes_on_the_results": {"notes": ["Part of Sc 3d lies far down, among the s bands, which pull its lower mark down to −9.1 eV, so that isn't given as a value.", "Within 1.5 eV of the Fermi level the density of states, per eV and atom and averaged over about 0.1 eV, is highest (1.46) at the upper end of that range. Within 1.5 eV of the Fermi level it is lowest (0.060) at the lower end of that range."]}, "run_times": {"this_property": ["Our DFT code, r²SCAN single point with density of states (12 atoms, 500 k-points, 2,916-point k-mesh for the density of states): 81 s on 16 vCPUs (AMD EPYC)."]}}